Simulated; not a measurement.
{"formula": "Ca2Au3Ga4Sn", "space_group": "P-4m2", "property": "electric field gradients and quadrupole couplings", "method": {"name": "r²SCAN", "program": "dft", "known_error": "These runs use's own PAW data, which differ from the ground state's."}, "notes": ["The gradients are for atoms at rest. Vzz is the tensor's principal value of largest size. A coupling is the size of eQVzz/h, for the isotope's tabulated quadrupole moment Q (Stone, IAEA, INDC(NDS)-0833, 2021). A site's number counts its element's sites in the structure's order.", "Spin–orbit coupling is left out, which can move the gradients at and beside Au and Sn. In our tests it moved some heavy elements' by next to nothing, and Bi's in Bi₂Se₃ by over half."], "caution": "Some of these results are doubtful; see the notes after them.", "structure": {"cell": {"a": 4.301, "c": 11.286}, "sites": [["Ca", "2g", 0, 0.5, 0.2593], ["Au", "1a", 0, 0, 0], ["Au", "2g", 0, 0.5, 0.6307], ["Ga", "1c", 0.5, 0.5, 0.5], ["Ga", "1d", 0, 0, 0.5], ["Ga", "2g", 0, 0.5, 0.8508], ["Sn", "1b", 0.5, 0.5, 0]], "relaxed_in": "r²SCAN", "starting_structure": "a calculated one from the Alexandria database"}, "values": {"sites": {"Ca": {"Vzz_1e21_V_per_m2": 1.74, "asymmetry": 0.18, "isotope": "43Ca", "quadrupole_coupling_size_MHz": 1.72, "highest_NQR_line_MHz": 0.366}, "Au1": {"Vzz_1e21_V_per_m2": -8.87, "asymmetry": 0.0, "Vzz_axis": "along c", "isotope": "197Au", "quadrupole_coupling_size_MHz": 117, "highest_NQR_line_MHz": 58.7}, "Au2": {"Vzz_1e21_V_per_m2": -7.5, "asymmetry": 0.42, "Vzz_axis": "along c (towards a neighbouring Ga)", "isotope": "197Au", "quadrupole_coupling_size_MHz": 99.2, "highest_NQR_line_MHz": 51.0}, "Ga1": {"Vzz_1e21_V_per_m2": -3.22, "asymmetry": 0.0, "isotope": "69Ga", "quadrupole_coupling_size_MHz": 13.3, "highest_NQR_line_MHz": 6.67}, "Ga2": {"Vzz_1e21_V_per_m2": -2.49, "asymmetry": 0.0, "isotope": "69Ga", "quadrupole_coupling_size_MHz": 10.3, "highest_NQR_line_MHz": 5.14}, "Ga3": {"Vzz_1e21_V_per_m2": -3.6, "asymmetry": 0.07, "isotope": "69Ga", "quadrupole_coupling_size_MHz": 14.9, "highest_NQR_line_MHz": 7.44}, "Sn": {"Vzz_1e21_V_per_m2": -12.4, "asymmetry": 0.0}}}, "ground_state": {"method": "r²SCAN", "program": "dft", "energy_above_hull_meV_per_atom": 24, "magnetic_order": "none"}, "notes_on_the_results": {"notes": ["By Löwdin's projections in the DFT code, Au1's d orbitals hold 9.62 electrons, and dxy + dx²−y² − (dxz + dyz)/2 − dz² is +0.02, with z along the axis of Vzz; Au2's d orbitals hold 9.56 electrons, and dxy + dx²−y² − (dxz + dyz)/2 − dz² is +0.01, with z along the axis of Vzz. These counts move charge from anions to cations, so they compare only between sites with like neighbours, and to about 0.03 electron. A positive imbalance makes Vzz more positive, but uneven p orbitals, which aren't counted, often outweigh it.", "The gradient at Au1 and Au2 is less sure than the known error says. Those of linear gold(I) were 11 to 38% too small, and those of square-planar gold(III) up to 1.9 mm/s off, most of all where the measured one is near zero.", "At Ca, Ga1, Ga2, Ga3 and Sn, a coarser mesh of k-points may change the gradient by up to a quarter, or by 0.04 × 10²¹ V/m² where it is small."]}, "run_times": {"this_property": ["r²SCAN single point with electric field gradients (10 atoms, 1,960 k-points): 2.9 min on 4 vCPUs (Intel Xeon).", "r²SCAN single point with electric field gradients on a coarser k-mesh as a check (10 atoms, 968 k-points): 48 s on 4 vCPUs (Intel Xeon).", "r²SCAN single point (10 atoms, 384 k-points): 32 s on 4 vCPUs (AMD EPYC).", "Together these used 17 vCPU-minutes."]}}